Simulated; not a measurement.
{"formula": "(N2H5)(N5)", "space_group": "P2_1/c", "property": "refractive index and optical absorption", "method": {"name": "r²SCAN+rVV10 by independent particles, moved to HSE06's gap, without excitons, local fields, phonons or spin–orbit coupling", "program": "dft", "known_error": "In our tests on three crystals of molecules or rare-gas atoms the refractive index was 6 to 9% too high, partly because their relaxed cells are denser than the measured ones."}, "notes": ["Local fields, which are strong in a molecule or a molecular ion, would lower the index most along its bonds, and can halve the birefringence.", "The onsets rest on HSE06's gap, which is too narrow in such crystals, and leave out excitons, which lower a real edge and so take back much of that error, or reverse it. In our two tests, that gap lay 0.3 and 0.4 eV above the measured edge of absorption.", "Coordinates of k are in the reciprocal axes of the conventional cell.", "The remaining notes are on the crystal's structure and ground state.", "In a crystal of molecules, the gap in r²SCAN+rVV10 was typically 35 to 45% narrower than by G₀W₀ in our tests."], "structure": {"cell": {"a": 6.45, "b": 11.869, "c": 5.315, "beta": 97.6}, "sites": [["N", "4e", 0.0295, 0.1598, 0.059], ["N", "4e", 0.0512, 0.1086, 0.8441], ["N", "4e", 0.1996, 0.1407, 0.2193], ["N", "4e", 0.2343, 0.0583, 0.8709], ["N", "4e", 0.2759, 0.6471, 0.0744], ["N", "4e", 0.3264, 0.0777, 0.1032], ["N", "4e", 0.409, 0.6571, 0.878], ["H", "4e", 0.1242, 0.6506, -0.0152], ["H", "4e", 0.3075, 0.7166, 0.1943], ["H", "4e", 0.2961, 0.5732, 0.1796], ["H", "4e", 0.3946, 0.5839, 0.7757], ["H", "4e", 0.4404, 0.1604, 0.5333]], "relaxed_in": "r²SCAN+rVV10", "starting_structure": "a measured one from the Crystallography Open Database"}, "values": {"refractive_index_at_long_wavelengths": 1.66, "electronic_permittivity": 2.75, "refractive_index_at_589_nm": 1.68, "refractive_index_at_589_nm_by_polarisation": {"along b": 1.6, "at 31° from a": 1.68, "at 38° from c": 1.75}, "birefringence_at_long_wavelengths": 0.145, "birefringence_at_589_nm": 0.152, "abbe_number": 56, "onset_of_direct_absorption_at_1_per_μm_eV": 6.83, "onset_above_band_gap_eV": 0.09, "onset_of_direct_absorption_at_10_per_μm_eV": 7.58, "direct_absorption_at_589_nm_per_μm": 0, "efficiency_of_an_ideal_solar_cell_0.5_μm_thick_by_direct_absorption_percent": 0.0}, "ground_state": {"method": "r²SCAN+rVV10", "program": "dft", "energy_above_hull_meV_per_atom": 283, "magnetic_order": "none"}, "notes_on_the_results": {"notes": ["Every transition is moved up by 1.41 eV, which makes the least direct gap 6.79 eV, as in HSE06. The band gap in HSE06 is 6.74 eV, and without phonons nothing is absorbed between the two.", "The transition across r²SCAN+rVV10's least direct gap, at a point near k = (0.07, 0, −0.05), is weak: its Kane energy 2|p|²/m is 0.07 eV, as a mean over polarisations. The first transition at that point whose mean Kane energy is 1 eV or more lies 1.11 eV higher.", "Some polarisation reaches 1 per μm at 6.79 eV, and at 7.14 eV all of them do, a spread of 0.35 eV. The first polarisation lies along b and the last at 30° from a, 90° apart.", "Up to 14 eV, the mean ε₂, smoothed by 0.1 eV, has a peak of 6.9 at 8.4 eV."]}, "run_times": {"this_property": ["HSE06 single point with band energies (48 atoms, 18 k-points, bands at 9 k-points): 23 s on 16 vCPUs (AMD EPYC).", "r²SCAN+rVV10 single point with independent-particle optics (48 atoms, 48 k-points, 24-point k-mesh for the optics, 186 bands, k·p interpolation between the k-points): 26 s on 16 vCPUs (AMD EPYC).", "r²SCAN+rVV10 single point with independent-particle optics (48 atoms, 48 k-points, 1 k-point for the optics, 74 empty bands): 22 s on 16 vCPUs (AMD EPYC).", "Together these used 19 vCPU-minutes."]}}